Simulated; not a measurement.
{"formula": "TbGa6", "space_group": "P4/nbm", "property": "Bader charges", "method": {"name": "r²SCAN, with Bader's analysis of the density", "program": "our DFT code", "known_error": "In our tests on ten compounds of lanthanides with 4f in the core, our DFT code's charge on the lanthanide was 0.03 to 0.08 e higher than VASP's, and no other element's differed by more."}, "notes": ["Sites are numbered by element in the order of the structure's list, and are given only where an element's atoms differ by 0.05 e or more.", "A Bader charge is not an oxidation state: in a salt it's usually smaller, and in an alloy it also counts how the atoms share the space.", "Our own script averages the atoms' charges, and gives any maximum of the density on a bond between two like atoms of a non-metal or metalloid to those atoms.", "Electrons between the atoms, as in an electride, count as an atom's unless the density has a maximum there.", "The remaining notes are on the crystal's structure and ground state.", "Tb is calculated as trivalent, with its 4f electrons held in the core, so their moment and levels are left out. Its PAW file is pslibrary's, regenerated with an added f projector that was set by agreement with VASP."], "values": {"mean_charges_e": {"Tb": 1.47, "Ga": -0.25}, "charges_of_unlike_sites_e": {"Ga1": -0.55, "Ga2": -0.09}, "mean_basin_volumes_Å3": {"Tb": 18.4, "Ga": 19.0}}, "structure": {"origin_choice": 2, "cell": {"a": 5.93, "c": 7.512}, "sites": [["Tb", "2c", 0.75, 0.25, 0], ["Ga", "4g", 0.25, 0.25, 0.1611], ["Ga", "8m", 0.0614, 0.9386, 0.349]], "relaxed_in": "r²SCAN", "starting_structure": "a calculated one from the Materials Project"}, "ground_state": {"method": "r²SCAN", "program": "our DFT code", "energy_above_hull_meV_per_atom": 0, "magnetic_order_without_4f_moments": "none"}, "run_times": {"this_property": ["Our DFT code, r²SCAN single point with Bader charges (14 atoms, 360 k-points): 42 s on 4 vCPUs (AMD EPYC)."]}}